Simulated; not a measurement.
{"formula": "Ti3GaC", "space_group": "Pmmm", "property": "magnetic ground state among collinear orders", "method": {"name": "r²SCAN", "program": "dft", "known_error": "On metals with no moment on V to Ni or in an f shell in our tests, it told rightly whether a magnet has a net moment or is an antiferromagnet in 4 of 7, gave moments to 7 of 18 that have no magnetic order, and made weak magnets' moments several times too large. Its competing phases and elements may have used any of our builds. Put on one zero, their energies agreed within 0.13 meV per atom in nine of ten, but about one magnetic run in fifty ended in another state."}, "notes": ["The moments are spins alone, and a site's is that within a sphere whose radius is about 0.4 of its atom's shortest bond.", "A label such as Ti2 counts that element's sites, in the structure's order."], "caution": "Some of these results are doubtful; see the notes after them.", "values": {"magnetic_order": "antiferromagnetic", "kind_of_order_is_decided_in_this_method": true, "net_moment_μB_per_formula_unit": 0.0, "site_moments_μB": {"Ti2": [0.24, -0.24]}, "list_of_orders": [{"order": "the ground state's order (spins opposed in all of the Ti2–Ti2 pairs at 2.88 Å, none at 2.90 Å and all at 3.05 Å)", "energy_meV_per_magnetic_atom": -12.0}, {"order": "spins opposed in all of the Ti2–Ti2 pairs at 2.88 Å, none at 2.90 Å and none at 3.05 Å", "energy_meV_per_magnetic_atom": -3.7}, {"order": "no moments", "energy_meV_per_magnetic_atom": 0}]}, "structure": {"cell": {"a": 3.058, "b": 4.094, "c": 5.736}, "sites": [["Ti", "1a", 0, 0, 0], ["Ti", "2t", 0.5, 0.5, 0.2517], ["Ga", "1c", 0, 0, 0.5], ["C", "1e", 0, 0.5, 0]], "relaxed_in": "r²SCAN", "starting_structure": "a calculated one from the Alexandria database"}, "ground_state": {"method": "r²SCAN", "program": "dft", "energy_above_hull_meV_per_atom": 112}, "notes_on_the_results": {"notes": ["By their coarse meshes of k-points, the list's energies can be several meV off.", "The crystal lies 112 meV per atom above another structure of this formula, one from OQMD in space group Cmcm.", "Spins are parallel out to 2.85 Å, and opposed in all of the Ti2–Ti2 pairs at 2.89 Å and in all at 3.06 Å. The spins form (111) layers 1.1 Å apart, two up and two down. Only some starts reach its moments, and DFT often gives such a metal moments that the real one lacks, so this one's may not be real.", "This is the lowest state found from ten collinear starts. The list's distances and energies, per magnetic atom, are from rougher runs with fewer k-points, on the structure relaxed from parallel spins. With the two compared states relaxed and with the full k-points, this state lies 15.2 meV per magnetic atom below the state without moments. The atoms that count as magnetic here are 2/3 of the Ti."]}}